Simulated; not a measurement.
{"formula": "Sc8As3P3S", "space_group": "R-3m", "property": "electric field gradients and quadrupole couplings", "method": {"name": "r²SCAN", "program": "dft", "known_error": "In our tests on 74 crystals, 83 quadrupole couplings of various elements lay typically 10% from the measured ones, and within 25% four times in five, though small ones can be far off."}, "notes": ["The gradients are for atoms at rest. Vzz is the tensor's principal value of largest size. A coupling is the size of eQVzz/h, for the isotope's tabulated quadrupole moment Q (Stone, IAEA, INDC(NDS)-0833, 2021). A site's number counts its element's sites in the structure's order."], "caution": "Some of these results are doubtful; see the notes after them.", "structure": {"cell": {"a": 7.528, "c": 18.535}, "sites": [["Sc", "6c", 0, 0, 0.2527], ["Sc", "18h", 0.1664, 0.8336, 0.5862], ["As", "9d", 0.5, 0, 0.5], ["P", "9e", 0.5, 0, 0], ["S", "3a", 0, 0, 0]], "relaxed_in": "r²SCAN", "starting_structure": "a calculated one from the Alexandria database"}, "values": {"sites": {"Sc1": {"Vzz_1e21_V_per_m2": -0.01}, "Sc2": {"Vzz_1e21_V_per_m2": 3.56, "asymmetry": 0.01, "isotope": "45Sc", "quadrupole_coupling_size_MHz": 18.9, "highest_NQR_line_MHz": 4.06}, "As": {"Vzz_1e21_V_per_m2": 1.75, "asymmetry": 0.97, "isotope": "75As", "quadrupole_coupling_size_MHz": 13.2, "highest_NQR_line_MHz": 7.56}, "P": {"Vzz_1e21_V_per_m2": -0.64, "asymmetry": 0.87}, "S": {"Vzz_1e21_V_per_m2": -0.31, "asymmetry": 0.0, "isotope": "33S", "quadrupole_coupling_size_MHz": 0.523, "highest_NQR_line_MHz": 0.261}}}, "ground_state": {"method": "r²SCAN", "program": "dft", "energy_above_hull_meV_per_atom": 50, "magnetic_order": "none"}, "notes_on_the_results": {"notes": ["By Löwdin's projections, As's p orbital along the axis of Vzz holds 1.39 electrons, and the two across it 1.39 each on average. These counts move charge from anions to cations, so they compare only between sites with like neighbours, and to about 0.03 electron. In our tests an imbalance of under 0.2 electron followed the gradient poorly.", "At Sc1, Sc2, P and S, a coarser mesh of k-points may change the gradient by up to a quarter, or by 0.04 × 10²¹ V/m² where it is small.", "At Sc1 the asymmetry comes out as 0.00, and 45Sc's coupling and highest NQR line as 0.08 and 0.017 MHz. Only Vzz is given as a value, and it shows only that the gradient is near zero, since in a metal so small a one may be mostly the k-mesh's noise.", "Where the asymmetry is near 1, Vzz's sign and axis say little."]}, "run_times": {"this_property": ["r²SCAN single point with electric field gradients, 2 runs (15 atoms): 8 s (7×7×7 k-mesh) and 13 s (9×9×9 k-mesh) on 16 vCPUs (AMD EPYC).", "r²SCAN single point (15 atoms, 7×7×7 k-mesh): 20 s on 16 vCPUs (AMD EPYC).", "Together these used 11 vCPU-minutes."]}}